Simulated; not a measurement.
{"material": "perovskite SrTiO₃ with 4 Zr for Ti in 8 formula units, with its cations in a quasi-random order, stress-free", "wanted": "its permittivity, soft modes and gap, as a capacitor's dielectric", "series": ["perovskite SrTiO₃ with n times 1 Zr for Ti, with its cations in a quasi-random order, stress-free: the share changes", "perovskite SrTiO₃ with 4 M for Ti in 8 formula units, with its cations in a quasi-random order, stress-free: M changes", "perovskite ATiO₃ with 4 Zr for Ti in 8 formula units, with its cations in a quasi-random order, stress-free: A changes"], "method": "Plane-wave PAW DFT in VASP 6.6.1 (a patched build, r10), at 0 K and without spin, in a neutral periodic cell, Sr₈Ti₄Zr₄O₂₄. It has a cutoff of 600 eV, mostly the GW potentials, a correction for Pulay stress, and 8 k-points, moved a quarter of a step off Γ. Its cations' order is the one in that cell whose pair correlations are nearest to a random alloy's. The learned potential PET-MAD searched for distortions from 34 shaken starts, and PBEsol relaxed its lowest 3 minima and went on from the lowest. As the cell repeats, its added Zr atoms form an endless network of sites under 4 Å apart. Each functional relaxed the atoms and the lattice itself, and went on downhill wherever a vibration at Γ was unstable, alone or with a strain, whose stiffness was taken from the learned potential. So only distortions with this cell's period were tried. Force constants are by central differences: along all 117 directions in PBEsol, and along the soft and polar ones (18 in r²SCAN+rVV10 and 18 in the LDA) in the others, with PBEsol's between the rest. Optical permittivities and Born charges are by perturbation theory, which VASP doesn't have for meta-GGAs. So each permittivity that is labelled r²SCAN+rVV10 has that functional's structure and forces, but PBEsol's optical part and Born charges on that structure. For fields of 1 MV/cm, the atoms are relaxed at fixed strain under the field's forces on their zero-field Born charges, with the symmetry that the field leaves. Gaps are on a finer mesh through Γ. A hybrid's is for the r²SCAN+rVV10 structure, as PBEsol's gap there plus the hybrid's change from it on a coarse mesh. The dielectric-dependent hybrid is PBE0 with its share of exact exchange set to 1 over PBEsol's mean optical permittivity there.", "definitions": "Permittivities are relative and at fixed strain, for one domain with classical ions at 0 K, and have no part from moving walls, hopping defects or carriers. a, b and c are the conventional axes of the ideal perovskite structure, as this cell deforms them. Where it shears them, values along a, b and c are along the three perpendicular directions that lie nearest to them. A mean is a third of the trace. A numerical range is for every force constant being 0.1 eV/Å² stiffer or softer, and a permittivity is given as over a value where a direction that carries a dipole is too flat to resolve. The permittivity between two fields is the change in electric displacement over the change in field, each applied to the relaxed cell. An axis's soft mode is the lowest transverse vibration that gives at least a tenth of the ions' permittivity along it, or else the one that gives most. Where several give about a tenth, a slight change in the forces can change which that is. A negative frequency is an imaginary one. A polar distortion is one that allows a polarisation which the ions on their ideal sites wouldn't, and may be only a dopant's off-centring. Shifts are from the nearest ideal sites, less the anions' mean shift. Their polarisation has no part from the electrons, and includes that of the atoms that move around a dopant or vacancy, which isn't ferroelectricity. Space groups hold within 0.012 Å, and coordinations are Hoppe's effective ones. A cell's framework is the bonds of the cations on Ti's sites, up to 1.3 times each one's mean length. The cell counts as its phase while it keeps most of the ideal framework's bonds, gains few others, and keeps roughly its shape, so it may be tilted, distorted, or rebuilt around a dopant.", "known_errors": ["Against measurements, where the first method is judged by marks that were set beforehand. In these checks alone, a cell with any polar distortion counts as having a 1/ε of 0, since none of the measured crystals is ferroelectric.", "1/ε of titanates and KTaO₃ at room temperature, in r²SCAN+rVV10, PBEsol and the LDA: 5 values are off by a mean 46%, 61% and 32%, or with signs −43%, −61% and −12% (mark 20%). That misses. Scored again afterwards, with each polar cell's own permittivity: 5 values are off by a mean 36%, 42% and 32%, or with signs −33%, −41% and −12%.", "1/ε of rutile, titanates and BaZrO₃ under 50 K, in r²SCAN+rVV10, PBEsol and the LDA: 6 values are off by a mean 32%, 49% and 31%, or with signs −27%, −49% and −2.7% (mark 20%). That misses.", "1/ε between undoped oxides or their axes, in r²SCAN+rVV10, PBEsol and the LDA: 20 changes are off by 23%, 24% and 26% of their mean size (mark 50%); the sign is right in 20, 20 and 20 of 20 (mark 80%). That passes. Scored again afterwards, with each polar cell's own permittivity: 20 changes are off by 24%, 26% and 26% of their mean size; the sign is right in 20, 19 and 20 of 20.", "1/ε with doping or alloying, in rutile, perovskites and MgO, where Al in rutile has only a sign, in r²SCAN+rVV10, PBEsol and the LDA: 7 changes are off by 132%, 122% and 136% of their mean size (mark 50%); the sign is right in 8, 5 and 7 of 10 (mark 80%). That misses. Scored again afterwards, with each polar cell's own permittivity: 7 changes are off by 62%, 72% and 63% of their mean size; the sign is right in 8, 6 and 7 of 10.", "Whether a crystal, alloy or strained film is ferroelectric when cold, in r²SCAN+rVV10, PBEsol and the LDA: it's right in 17, 15 and 17 of 19 (mark 80%). That passes.", "SrTiO₃'s permittivity between ±1 MV/cm at room temperature, from a fit that is probably extrapolated, and which of two directions in rutile a field lowers more, in r²SCAN+rVV10, PBEsol and the LDA: 1 value is off by 39%, 54% and 17%, or with signs 39%, 54% and 17% (mark 30%); the sign is right in 1, 1 and 1 of 1 (mark 100%). That misses.", "Undoped oxides' soft modes at room temperature, in r²SCAN+rVV10, PBEsol and the LDA: 11 values are off by a mean 17%, 27% and 15%, or with signs −14%, −27% and −9% (mark 15%). That misses.", "Undoped oxides' lattice constants at room temperature, in r²SCAN+rVV10, PBEsol and the LDA: 12 values are off by a mean 0.2%, 0.3% and 1.2%, or with signs −0.2%, −0.3% and −1.2% (mark 0.5%). That passes.", "Undoped oxides' optical permittivity, which for the first method is PBEsol's on its structure, in r²SCAN+rVV10, PBEsol and the LDA: 7 values are off by a mean 15%, 16% and 15%, or with signs 15%, 16% and 15% (mark 10%). That misses.", "Undoped oxides' gaps, mostly optical ones, in HSE06, the dielectric-dependent hybrid, r²SCAN+rVV10, PBEsol and the LDA: 18 values are off by a mean 8%, 6%, 29%, 42% and 40%, or with signs −2.6%, 3.0%, −29%, −42% and −40% (mark 10%); 11 changes are off by 38%, 20%, 38%, 48% and 43% of their mean size (mark 50%); the sign is right in 10, 11, 10, 9 and 10 of 11 (mark 80%). That passes.", "Undoped SrTiO₃ is slightly ferroelectric here in r²SCAN+rVV10 and PBEsol, but not in the LDA, so a change that undoes this can raise its permittivity. The real crystal isn't polar even when cold, because of its ions' quantum motion, which is left out here.", "A ferroelectric cell's permittivity is that of one frozen domain. So a dopant or strain that makes it more polar can lower it here, and yet raise it at room temperature, by bringing the Curie point nearer. No such permittivity has a check against measurements.", "A finer k-mesh moved a soft mode's force constant by up to 0.1 eV/Å² in rutile, anatase and SrTiO₃, which is about 3% of a permittivity of 100, and 30% of one of 1,000. Equivalent axes can differ by as much. Four cases were repeated whole on finer meshes, which moved their gaps by under 1%.", "In the first 63 repeats in Quantum ESPRESSO, with other potentials, PBEsol's 1/ε differed by a median 3%. Soft crystals differed more: KTaO₃'s permittivity was about 330 here and 2,500 there, and BaO's 109 and 75.", "A doped cell is one arrangement, and not an average over them. So the arrangement, and the cell's shape, can decide the sign of a change, and of a trend with the share.", "The learned potential slightly favours polar forms. Of the first 135 cells that were searched again from another seed, two ended lower, by 1 and 4 meV per formula unit. "], "doubts": ["Some of these results are doubtful; see the notes after them."], "static_permittivity_along_a_b_c": {"r²SCAN+rVV10": [60.3, 60.3, 70.5], "PBEsol": [61.8, 61.8, 71.3], "LDA": [58.9, 58.9, 76.5]}, "mean_static_permittivity": {"r²SCAN+rVV10": 63.7, "PBEsol": 65.0, "LDA": 64.8}, "principal_static_permittivities": {"r²SCAN+rVV10": [46.8, 61.8, 82.4], "PBEsol": [50.6, 57.9, 86.3], "LDA": [45.8, 59.8, 88.7]}, "optical_permittivity_along_a_b_c": {"PBEsol on the r²SCAN+rVV10 structure": [5.19, 5.19, 5.23], "PBEsol": [5.16, 5.16, 5.21], "LDA": [5.22, 5.22, 5.27]}, "along c (the most polarisable axis in PBEsol)": {"static_permittivity's_numerical_range": {"r²SCAN+rVV10": [66.9, 77.3], "PBEsol": [67.1, 76.8], "LDA": [72.1, 82.4]}, "permittivity_between_fields_of_±1_MV_per_cm": {"r²SCAN+rVV10": 134, "PBEsol": 175, "LDA": 133}, "polarisation_gained_in_each_field_uC_per_cm2": {"r²SCAN+rVV10": [5.27, 18.25], "PBEsol": [5.48, 25.34], "LDA": [5.6, 17.68]}, "energy_stored_in_each_field_J_per_cm3": {"r²SCAN+rVV10": [2.49, 4.42], "PBEsol": [2.62, 8.27], "LDA": [2.66, 5.7]}}, "soft_mode_along_a_b_c_per_cm": {"r²SCAN+rVV10": [72, 72, 82], "PBEsol": [68, 68, 68], "LDA": [68, 68, 68]}, "its_share_of_the_ions'_permittivity": {"r²SCAN+rVV10": [0.22, 0.22, 0.12], "PBEsol": [0.24, 0.24, 0.23], "LDA": [0.26, 0.26, 0.13]}, "the_cell's_lowest_and_highest_optical_vibration_per_cm": {"PBEsol": [34, 809]}, "gap_eV": {"r²SCAN+rVV10": 3.01, "PBEsol": 2.64, "LDA": 2.56, "HSE06": 4.15, "dielectric-dependent hybrid": 4.36}, "dielectric-dependent_hybrid's_share_of_exact_exchange": 0.192, "space_group": {"r²SCAN+rVV10": "Cc, with a polar distortion", "PBEsol": "Cc, with a polar distortion", "LDA": "Cc, with a polar distortion"}, "a_b_c_A": {"r²SCAN+rVV10": [4.018, 4.018, 3.983], "PBEsol": [4.009, 4.009, 3.981], "LDA": [3.972, 3.972, 3.939]}, "angles_deg": {"r²SCAN+rVV10": [90.1, 89.9, 89.9], "PBEsol": [90.1, 89.9, 89.9], "LDA": [90.1, 89.9, 89.8]}, "volume_per_formula_unit_A3": {"r²SCAN+rVV10": 64.32, "PBEsol": 63.97, "LDA": 62.16}, "mean_polar_shift_of_Ti_along_a_b_c_A": {"r²SCAN+rVV10": [-0.079, 0.079, 0.049], "PBEsol": [-0.09, 0.09, 0.065], "LDA": [-0.079, 0.079, 0.048]}, "polarisation_of_the_ions'_shifts_by_formal_charges_uC_per_cm2": {"r²SCAN+rVV10": 11.6, "PBEsol": 14.8, "LDA": 12.8}, "mean_angle_at_the_anions_that_join_octahedra_deg": {"r²SCAN+rVV10": 163.0, "PBEsol": 161.8, "LDA": 161.6}, "what_explains_them_in_r²SCAN+rVV10": {"by_element": {"Sr": {"mean_bond_A": 2.72, "shortest_bond_A": 2.466, "coordination": 9.6, "largest_shift_A": 0.16, "mean_PBEsol_born_charge_along_a_b_c_e": [2.56, 2.56, 2.48]}, "Ti": {"mean_bond_A": 1.951, "shortest_bond_A": 1.847, "coordination": 5.5, "largest_shift_A": 0.14, "mean_PBEsol_born_charge_along_a_b_c_e": [6.05, 6.05, 6.33]}, "Zr": {"mean_bond_A": 2.076, "shortest_bond_A": 2.039, "coordination": 6.0, "largest_shift_A": 0.04, "mean_PBEsol_born_charge_along_a_b_c_e": [6.21, 6.21, 6.25]}, "O": {"largest_shift_A": 0.53, "mean_PBEsol_born_charge_along_a_b_c_e": [-2.9, -2.9, -2.92]}}, "framework's_bonds": {"ideal": 48, "lost": 0, "new": 0}, "valence_edge": {"over_the_mean_potential_at_the_oxygen_cores_eV": 121.83, "elements'_shares": {"O": 0.98}}, "conduction_edge": {"over_the_mean_potential_at_the_oxygen_cores_eV": 124.84, "elements'_shares": {"Ti": 0.83, "Zr": 0.08, "O": 0.07}}}, "changes": {"from": "perovskite SrTiO₃, stress-free", "1000 over the mean static permittivity": {"r²SCAN+rVV10": 14.2, "PBEsol": 12.3, "LDA": 13.9, "methods_agree_on_the_sign": "yes"}, "the permittivity between fields of ±1 MV/cm along the most polarisable axis": {"r²SCAN+rVV10": -105.0, "PBEsol": -92.0, "LDA": -62.0, "methods_agree_on_the_sign": "yes"}, "the gap, in eV": {"r²SCAN+rVV10": 0.63, "PBEsol": 0.52, "LDA": 0.58, "HSE06": 0.66, "dielectric-dependent hybrid": 0.94, "methods_agree_on_the_sign": "yes"}}, "a_further_search": "A search three times as long as the first, from another seed, ended no more than 0.5 meV per formula unit lower in PBEsol.", "r²SCAN+rVV10_structure": {"cell_A": [[8.036, 0.01, 0.006], [0.01, 8.036, -0.006], [0.006, -0.006, 7.967]], "fractional_positions": {"Sr": "0.0051 0.0146 0.0023; 0.0114 0.0153 0.5020; 0.0000 0.4965 0.0100; 0.0035 0.5000 0.5100; 0.4918 0.0092 0.9968; 0.4908 0.0082 0.4968; 0.4847 0.4886 0.0020; 0.4854 0.4949 0.5023", "Ti": "0.2382 0.2509 0.2579; 0.2491 0.2618 0.7579; 0.2467 0.7636 0.7511; 0.7364 0.2533 0.2511", "Zr": "0.2507 0.7515 0.2492; 0.7485 0.2493 0.7492; 0.7508 0.7524 0.2504; 0.7476 0.7492 0.7504", "O": "0.2460 0.2424 0.9963; 0.0091 0.2338 0.2540; 0.2703 0.0092 0.2540; 0.2576 0.2540 0.4963; 0.0091 0.2604 0.7394; 0.2328 0.9951 0.7442; 0.2964 0.7540 0.9904; 0.0027 0.7645 0.1972; 0.2396 0.4909 0.2394; 0.2089 0.7415 0.5071; 0.0107 0.7270 0.7903; 0.2662 0.4909 0.7540; 0.7585 0.2911 0.0071; 0.5049 0.2672 0.2442; 0.7353 0.0089 0.2069; 0.7460 0.2036 0.4904; 0.4908 0.2297 0.7540; 0.7638 0.9991 0.8003; 0.7082 0.6983 0.0002; 0.5009 0.7362 0.3003; 0.7730 0.4893 0.2903; 0.8017 0.7918 0.5002; 0.4911 0.7647 0.7069; 0.7355 0.4973 0.6972"}}, "notes_on_the_results": {"doubts": ["In r²SCAN+rVV10, PBEsol and the LDA a field of 1 MV/cm seems to switch the cell to another polarisation or form, which may even lie slightly lower, so the permittivity between the fields includes that jump, and may not be reversible.", "In r²SCAN+rVV10, PBEsol and the LDA the cell is polar, so its permittivity may be a frozen ferroelectric's, and far from that at room temperature."]}, "run_times": ["a search with the learned potential PET-MAD, 4 runs (20 to 40 atoms): 70 to 636 s each on 16 vCPUs (AMD EPYC).", "PBEsol relaxation in VASP, 8 runs (40 atoms): 179 to 1,276 s each on 32 vCPUs (AMD EPYC, Intel Xeon).", "PBEsol forces on displaced atoms in VASP, 7 runs (40 atoms): 1,206 to 2,509 s each on 32 vCPUs (AMD EPYC, Intel Xeon).", "r²SCAN+rVV10 relaxation in VASP, 2 runs (40 atoms): 910 to 1,202 s each on 32 vCPUs (Intel Xeon).", "PBEsol permittivity and Born charges by perturbation theory in VASP, 2 runs (40 atoms): 2,009 to 2,160 s each on 32 vCPUs (AMD EPYC).", "r²SCAN+rVV10 forces on displaced atoms in VASP, 5 runs (40 atoms): 808 to 1,403 s each on 32 vCPUs (AMD EPYC).", "r²SCAN+rVV10 relaxation under constant forces in VASP, 7 runs (40 atoms): 485 to 2,072 s each on 32 vCPUs (AMD EPYC, Intel Xeon).", "r²SCAN+rVV10 levels on a fine mesh in VASP (40 atoms): 1,063 s on 32 vCPUs (AMD EPYC).", "PBEsol relaxation under constant forces in VASP, 4 runs (40 atoms): 328 to 1,275 s each on 32 vCPUs (AMD EPYC).", "PBEsol levels on a fine mesh in VASP, 2 runs (40 atoms): 360 to 568 s each on 32 vCPUs (AMD EPYC, Intel Xeon).", "LDA relaxation in VASP (40 atoms): 274 s on 32 vCPUs (Intel Xeon).", "LDA forces on displaced atoms in VASP, 3 runs (40 atoms): 459 to 928 s each on 32 vCPUs (AMD EPYC, Intel Xeon).", "LDA permittivity and Born charges by perturbation theory in VASP (40 atoms): 2,205 s on 32 vCPUs (AMD EPYC).", "LDA relaxation under constant forces in VASP, 3 runs (40 atoms): 412 to 1,271 s each on 32 vCPUs (AMD EPYC).", "LDA levels on a fine mesh in VASP (40 atoms): 809 s on 32 vCPUs (AMD EPYC).", "HSE06 single point in VASP, 3 runs (20 to 40 atoms): 371 to 1,355 s each on 32 vCPUs (AMD EPYC).", "dielectric-dependent hybrid single point in VASP (40 atoms): 1,010 s on 32 vCPUs (AMD EPYC).", "PBEsol relaxation in VASP, 4 runs (20 atoms): 110 to 316 s each on 16 vCPUs (AMD EPYC).", "PBEsol forces on displaced atoms in VASP, 4 runs (20 atoms): 511 to 1,289 s each on 16 vCPUs (AMD EPYC, Intel Xeon).", "r²SCAN+rVV10 relaxation in VASP, 3 runs (20 atoms): 293 to 1,237 s each on 16 vCPUs (AMD EPYC).", "PBEsol permittivity and Born charges by perturbation theory in VASP, 2 runs (20 atoms): 721 to 1,308 s each on 16 vCPUs (AMD EPYC).", "r²SCAN+rVV10 forces on displaced atoms in VASP, 5 runs (20 atoms): 593 to 840 s each on 16 vCPUs (AMD EPYC, Intel Xeon).", "LDA relaxation in VASP, 2 runs (20 atoms): 265 to 856 s each on 16 vCPUs (AMD EPYC).", "LDA forces on displaced atoms in VASP, 4 runs (20 atoms): 135 to 689 s each on 16 vCPUs (AMD EPYC).", "PBEsol levels on a fine mesh in VASP, 2 runs (20 atoms): 176 to 223 s each on 16 vCPUs (AMD EPYC)."]}